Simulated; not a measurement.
{"formula": "RbCuF5", "space_group": "P4/mmm", "property": "refractive index and optical absorption", "method": {"name": "r²SCAN by independent particles, moved to HSE06's gap, without excitons, local fields, phonons or spin–orbit coupling", "program": "dft", "known_error": "We have no test on magnets, and in our tests on 54 other crystals with direct gaps over 1.2 eV, it missed the refractive index measured below the gap by 3% on average."}, "notes": ["The onsets share the error of HSE06's gap. In our tests on 44 magnetic insulators of 3d metals, HSE06 missed the measured gap, mostly an edge of absorption, by 0.7 eV on average, and was usually too wide.", "The remaining notes are on the crystal's structure and ground state.", "r²SCAN can choose the wrong magnetic order, or give one to a crystal that really has none."], "caution": "Some of these results are doubtful; see the notes after them.", "values": {"refractive_index_at_long_wavelengths": 2.08, "electronic_permittivity": 4.33, "refractive_index_at_589_nm": 2.7, "refractive_index_at_589_nm_by_polarisation": {"across c": 1.84, "along c": 3.89}, "birefringence_at_long_wavelengths": 0.889, "birefringence_at_589_nm": 2.049, "abbe_number": null, "onset_of_direct_absorption_at_1_per_μm_eV": 2.56, "onset_above_band_gap_eV": 0.15, "onset_of_direct_absorption_at_10_per_μm_eV": 2.56, "direct_absorption_at_589_nm_per_μm": 0, "efficiency_of_an_ideal_solar_cell_0.5_μm_thick_by_direct_absorption_percent": 10.7}, "structure": {"cell": {"a": 5.45, "c": 3.869}, "sites": [["Rb", "1a", 0, 0, 0], ["Cu", "1d", 0.5, 0.5, 0.5], ["F", "1c", 0.5, 0.5, 0], ["F", "4k", 0.2718, 0.2718, 0.5]], "relaxed_in": "r²SCAN", "starting_structure": "a calculated one from the Alexandria database"}, "ground_state": {"method": "r²SCAN", "program": "dft", "energy_above_hull_meV_per_atom": 21, "magnetic_order": "antiferromagnetic"}, "notes_on_the_results": {"notes": ["Every transition is moved up by 1.72 eV, which makes the least direct gap 2.56 eV, as in HSE06. The band gap in HSE06 is 2.41 eV, and without phonons nothing is absorbed between the two.", "The transition across r²SCAN's least direct gap is allowed: its Kane energy 2|p|²/m is 1.28 eV, as a mean over polarisations (0.00 across c and 3.8 along c).", "Some polarisation reaches 1 per μm at 2.56 eV, and at 3.13 eV all of them do, a spread of 0.57 eV. By axis, it is first reached at 3.13 eV across c and 2.56 eV along c.", "Up to 10 eV, the mean ε₂, smoothed by 0.1 eV, has peaks of 18 at 2.6 eV, 3.1 at 4.2 eV, 7.2 at 5.7 eV and 0.25 at 7.1 eV.", "The mean index rises by 3.9201 from 656 to 486 nm, for an Abbe number of 0.4, which doesn't count, since the crystal absorbs at or near those wavelengths.", "Sunlight (AM1.5G) offers 7.4 mA/cm² above the band gap of 2.41 eV, of which a film 500 nm thick on a mirror, with no reflection at its front, absorbs 5.5 by direct transitions. With only the radiative loss of a perfect absorber with that gap, a film's efficiency would be 10.7%. That is as uncertain as the absorption near the edge.", "The shift exceeds the gap that it corrects, so the strength of the absorption near the edge is uncertain. Where that absorption is strong, the index is uncertain too, even at long wavelengths. In a magnet one shift for all transitions is crude, and those within an ion's own shell, which colour many such crystals, are missing.", "The remaining notes are on the crystal's structure and ground state.", "Without a U, the gap in r²SCAN of a compound with moments on an open d shell can be several times too narrow."]}, "run_times": {"this_property": ["HSE06 single point with band energies (14 atoms, 3×3×3 k-mesh, bands at 5 k-points, spin-polarised): 40 s on 16 vCPUs (Intel Xeon).", "r²SCAN single point with independent-particle optics (14 atoms, 192 k-points, 48-point k-mesh for the optics, 111 bands, k·p interpolation between the k-points, spin-polarised): 57 s on 4 vCPUs (Intel Xeon).", "r²SCAN single point with independent-particle optics (14 atoms, 192 k-points, 1 k-point for the optics, 20 empty bands, spin-polarised): 30 s on 4 vCPUs (Intel Xeon).", "Together these used 16 vCPU-minutes."]}}